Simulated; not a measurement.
{"formula": "LaInS3", "space_group": "Pnma", "property": "point defect", "of": {"defect": "S vacancy", "site": ["S", "4c", 0.3491, 0.25, 0.5118]}, "method": {"name": "HSE06 supercell at one k-point, with the atoms held where r²SCAN left them after a search in PBEsol, and corrected for its size", "program": "VASP 6.6.1, with our DFT code for the band gap and the permittivities, and pydefect 0.10.1 for the correction", "known_error": "Seven anion vacancies' levels were 0.5 eV from measured ones on average."}, "notes": ["Charges from +2 to 0 were calculated, in a supercell of 80 atoms whose images lie 11.4 Å apart. There, at one mean-value k-point, away from Γ, VASP relaxed nine defect structures with PBEsol, and then, with r²SCAN, the best at each charge that the defect held. A relaxation stops, often at its first step in the second functional, once it is predicted to gain under 4 meV more in the first or 8 meV in the second, and that gain is counted. One that runs out of steps may have up to 50 meV left. The size correction (after Kumagai and Oba) uses a static permittivity of 24 to 25 by axis. Of three sites it is on the one that is lowest at a charge of +2, by 0.07 and 0.92 eV in PBEsol. Its other charges were started only there, and on another site its levels may differ.", "Only the nearest neighbours are listed, so longer bonds may be left out.", "The remaining notes are on the crystal's structure and ground state.", "The gap in r²SCAN is typically 20 to 30% too narrow, by our tests."], "caution": "Some of these results are doubtful; see the notes after them.", "structure": {"cell": {"a": 8.061, "b": 4.034, "c": 13.656}, "sites": [["La", "4c", 0.0942, 0.25, 0.1692], ["In", "4c", 0.3387, 0.25, 0.9414], ["S", "4c", 0.1824, 0.25, 0.783], ["S", "4c", 0.3491, 0.25, 0.5118], ["S", "4c", 0.4756, 0.25, 0.1151]], "relaxed_in": "r²SCAN", "starting_structure": "a calculated one from the Open Quantum Materials Database"}, "values": {"host_band_gap_eV": 1.79, "stable_charges": [2, 0], "further_charges_may_be_stable": true, "transition_levels": [{"charges": "+2/0", "above_valence_band_eV": 1.47, "below_conduction_band_eV": 0.32}]}, "ground_state": {"method": "r²SCAN", "program": "our DFT code", "energy_above_hull_meV_per_atom": 20, "magnetic_order": "none"}, "notes_on_the_results": {"notes": ["VASP then ran HSE06 on four of the defect's structures and on the perfect cell, with the atoms held. Those are the states that were stable in r²SCAN or might become so, and the hybrid hasn't tested any other charge. The valence-band top is the perfect cell's highest level, moved by r²SCAN's step from its k-point to the true top, and the gap of 1.8 eV is HSE06's by our DFT code.", "As the Fermi level rises through the gap, the defect's charge goes from +2 to 0. (+2/0) lies 1.47 eV above the valence-band top and 0.32 eV below the conduction-band bottom. It takes more than one electron at once (negative U), and there the charge +1 lies 0.26 eV higher by a hydrogen-like estimate. No negative state was found to be stable in the gap.", "Counting from the valence-band top, the study from r²SCAN's energies, in the same gap, has (+2/0) at 1.44 eV.", "At a charge of +2, its 2 nearest In (at first 2.70 Å away) move about 0.3 Å outwards, its 3 nearest La (at first 2.98 to 3.17 Å away) move about 0.15 Å outwards, and its 2 nearest S (at first 3.18 Å away) move about 0.35 Å inwards. At a charge of 0, one In atom nearby moves 1.1 Å towards the site, and then has 4 S at 2.60 to 3.01 Å.", "Much of the conduction-band bottom lies on La, whose 4f levels r²SCAN misplaces, so the defect's levels are less sure than usual. No run was made at a negative charge, since the search stops where PBEsol shows no level of the defect's own for more electrons, so such a state isn't ruled out."]}, "run_times": {"this_property": ["Our DFT code, r²SCAN single point (20 atoms, 24 k-points): 8 s on 4 vCPUs (AMD EPYC 9R45).", "Our DFT code, HSE06 single point with band energies (20 atoms, 32 k-points, bands at 2 k-points): 3.7 min on 32 vCPUs (Intel Xeon).", "Our DFT code, r²SCAN single point with band energies (20 atoms, 48 k-points, bands at 4 k-points): 32 s on 4 vCPUs (Intel Xeon Platinum 8488C).", "Our DFT code, r²SCAN DFPT Γ-point phonons, permittivity and Born charges with their ground state (20 atoms, 36 k-points, further k-points of its own for the field's response): 98 s on 16 vCPUs (AMD EPYC).", "pydefect, finite-size charge corrections, 17 runs: 1 to 7 s each on 4 vCPUs, summing to 49 s.", "Its runs, timed or not, include those on the perfect crystal, and the semilocal search for the defect's structures."]}}